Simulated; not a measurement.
{"pair": "Mg–Au", "atomic_numbers": [12, 79], "series": ["Short-range repulsion between Mg and another atom", "Short-range repulsion between Au and another atom"], "about": "The energy of two neutral atoms as they're pushed together, over that of the separate atoms in the same method. It sets how an ion scatters and slows in plasma etching, sputtering and implantation. Each value is that of the lowest electronic state found with the nuclei at rest. A real collision can be too fast to stay in that state, and can eject electrons, and in a solid the neighbours change the last few eV.", "method": "All-electron calculations in PySCF, spin-unrestricted, with scalar relativity (spin-free X2C), Gaussian nuclei, density fitting and no spin–orbit coupling. The basis is Dyall's uncontracted all-electron triple-zeta one, to which we added even-tempered diffuse functions, and d and f functions in its gaps. It has no counterpoise correction. Of the functionals, r²SCAN is the main one, and only ωB97M-V has a term for dispersion.", "search": "At each distance r²SCAN searched the spins and the numbers of filled σ, π, δ and φ orbitals, in the like double-zeta basis, with real orbitals and the symmetry C2v. It moved one electron at a time, tried the neighbouring distances' configurations and orbitals, and tried opposite spins on the two atoms. The other methods ranked up to twelve of its configurations within 2 eV of its lowest, in that basis. Its own lowest few and each of theirs were then run in the triple-zeta basis, where each method gives its lowest. They all start from r²SCAN's orbitals, so they can miss a state that it puts higher or lacks, as where Hartree–Fock would part the two spins further, or slide into another of the same symmetry. No solution's stability was tested, so one may be a saddle point, and too high. For each free atom, up to eight within 2 eV were run in every method. A d-block atom was also run from every high-spin filling of its s and d orbitals, and of their hybrids. Under about 100 eV, Hartree–Fock then made a like search of its own for the pair, and gives the lower of its two results. MP2 and CCSD(T) weren't run on that search's states.", "correlated_methods": "CCSD(T) is unrestricted MP2 in the triple-zeta basis, plus the difference between CCSD(T) and MP2 in the double-zeta one, without its highest empty orbitals. For the pair it's the lowest over the configurations that are lowest in r²SCAN, ωB97M-V or MP2. A run with an amplitude over 0.6 has broken down, and isn't counted, for the pair or for an atom. CCSD(T) also needs the same Hartree–Fock determinant in both bases. So under 100 eV it isn't given where a jump in the difference between their MP2 correlation energies suggests otherwise, as at about 0.2% of points. MP2 and CCSD(T) correlate the outer 13 of the 91 electrons, and are given only at distances where a gap still lies between those and the rest. In MP2 tests of four heavy pairs that freeze shallow shells, that raised the repulsion by up to 4% at 20 to 110 eV, and by up to 16% at a few eV.", "formulas": "ZBL, Kr–C and Molière aren't calculations of this pair. They're the general screened Coulomb formulas that simulators of sputtering and implantation use, with the last two on Firsov's screening length, as in SDTrimSP's manual (Mutzke et al., report IPP 2019-02).", "numerical_checks": "A sample of 89 pairs was searched again, about twice as widely. Atoms with open d shells are the hardest to search, and there is one such atom in 39 of those pairs, and two in 14. Of the sample's 1845 distances, the second search was over 0.05 eV lower at 5 (at worst by 0.08 eV, for Mg–La at 2.2 Å, or 4% of its energy of 2.11 eV), and the first at 4 (at worst by 0.12 eV, for Br–Zr at 2 Å, or 7.1% of its energy of -1.67 eV). At 24 test geometries of 12 pairs, a much finer grid, exact integrals on the same density, and dropping fewer nearly dependent functions each moved r²SCAN's repulsion by at most 0.004 eV, and at most 0.7%.", "lab_check": "This sort of pair hasn't been checked against measurements, which we have only for pairs of noble gases. Pairs of noble gases missed our check against 26 curves of 14 pairs, which were fitted to the scattering of fast beams between 1954 and 1974, and mostly come from one review (Leonas, Sov. Phys. Usp. 15, 266 (1973)). At the middles of those curves, from 0.4 to 78 eV, r²SCAN's closest approach is off by a mean 5.4% (the mark was 5%, the signed mean is +3.7% and the worst 13%), CCSD(T)'s by 5.4% and the ZBL formula's by 9.7%. In its changes between pairs, of a mean 0.61 Å, r²SCAN is off by 21% (the mark was a third), with the right sign in 219 of the 222 over 0.1 Å.", "free_atoms_in_r²SCAN": {"Mg": {"spin": 0, "highest_filled_level_eV": -4.82}, "Au": {"spin": 1, "highest_filled_level_eV": -6.33}}, "energies_eV": [{"distance_Å": 0.25, "r²SCAN": 8963.9, "LDA": 8950.1, "PBE0": 8961.4, "ωB97M-V": 8964.6, "Hartree–Fock": 8968.7, "ZBL": 9656.9, "Kr–C": 9006.3, "Molière": 9105.0}, {"distance_Å": 0.3, "r²SCAN": 5740.8, "LDA": 5729.8, "PBE0": 5739.1, "ωB97M-V": 5741.7, "Hartree–Fock": 5745.0, "ZBL": 6241.0, "Kr–C": 5817.5, "Molière": 6117.8}, {"distance_Å": 0.35, "r²SCAN": 3866.2, "LDA": 3856.3, "PBE0": 3864.8, "ωB97M-V": 3867.1, "Hartree–Fock": 3870.8, "ZBL": 4211.6, "Kr–C": 3915.6, "Molière": 4299.7}, {"distance_Å": 0.4, "r²SCAN": 2704.1, "LDA": 2695.2, "PBE0": 2703.0, "ωB97M-V": 2705.0, "Hartree–Fock": 2708.8, "ZBL": 2939.7, "Kr–C": 2720.0, "Molière": 3117.9}, {"distance_Å": 0.45, "r²SCAN": 1934.6, "LDA": 1927.0, "PBE0": 1933.7, "ωB97M-V": 1935.6, "Hartree–Fock": 1938.5, "ZBL": 2108.3, "Kr–C": 1938.3, "Molière": 2312.0}, {"distance_Å": 0.5, "r²SCAN": 1405.7, "LDA": 1399.7, "PBE0": 1405.3, "ωB97M-V": 1407.1, "Hartree–Fock": 1409.0, "ZBL": 1545.9, "Kr–C": 1410.7, "Molière": 1742.8}, {"distance_Å": 0.6, "r²SCAN": 781.0, "LDA": 776.5, "PBE0": 781.0, "ωB97M-V": 782.4, "Hartree–Fock": 784.0, "MP2": 784.6, "CCSD(T)": 784.4, "ZBL": 875.5, "Kr–C": 786.3, "Molière": 1025.4}, {"distance_Å": 0.7, "r²SCAN": 461.6, "LDA": 458.0, "PBE0": 461.6, "ωB97M-V": 462.6, "Hartree–Fock": 463.9, "MP2": 464.6, "CCSD(T)": 464.6, "ZBL": 522.4, "Kr–C": 461.9, "Molière": 622.9}, {"distance_Å": 0.8, "r²SCAN": 284.9, "LDA": 282.0, "PBE0": 285.1, "ωB97M-V": 286.1, "Hartree–Fock": 287.2, "MP2": 288.0, "CCSD(T)": 288.0, "ZBL": 324.1, "Kr–C": 282.1, "Molière": 386.8}, {"distance_Å": 0.9, "r²SCAN": 180.7, "LDA": 178.4, "PBE0": 181.0, "ωB97M-V": 181.9, "Hartree–Fock": 182.8, "MP2": 183.7, "CCSD(T)": 183.7, "ZBL": 207.2, "Kr–C": 177.4, "Molière": 244.1}, {"distance_Å": 1.0, "r²SCAN": 116.7, "LDA": 114.8, "PBE0": 117.0, "ωB97M-V": 117.8, "Hartree–Fock": 118.5, "MP2": 119.2, "CCSD(T)": 119.3, "ZBL": 135.8, "Kr–C": 114.0, "Molière": 156.0}, {"distance_Å": 1.1, "r²SCAN": 75.14, "LDA": 73.5, "PBE0": 75.62, "ωB97M-V": 76.18, "Hartree–Fock": 76.68, "MP2": 77.13, "CCSD(T)": 77.17, "ZBL": 90.91, "Kr–C": 74.44, "Molière": 100.7}, {"distance_Å": 1.2, "r²SCAN": 48.11, "LDA": 46.66, "PBE0": 48.52, "ωB97M-V": 48.98, "Hartree–Fock": 50.33, "MP2": 49.5, "CCSD(T)": 49.6, "ZBL": 62.01, "Kr–C": 49.25, "Molière": 65.59}, {"distance_Å": 1.3, "r²SCAN": 30.67, "LDA": 29.55, "PBE0": 31.13, "ωB97M-V": 31.56, "Hartree–Fock": 32.67, "MP2": 31.69, "CCSD(T)": 31.88, "ZBL": 43.03, "Kr–C": 32.91, "Molière": 43.0}, {"distance_Å": 1.4, "r²SCAN": 19.39, "LDA": 18.52, "PBE0": 19.89, "ωB97M-V": 20.3, "Hartree–Fock": 21.28, "MP2": 20.18, "CCSD(T)": 20.41, "ZBL": 30.32, "Kr–C": 22.17, "Molière": 28.36}, {"distance_Å": 1.5, "r²SCAN": 12.0, "LDA": 11.29, "PBE0": 12.52, "ωB97M-V": 12.92, "Hartree–Fock": 13.84, "MP2": 12.62, "CCSD(T)": 12.89, "ZBL": 21.67, "Kr–C": 15.03, "Molière": 18.8}, {"distance_Å": 1.6, "r²SCAN": 7.088, "LDA": 6.499, "PBE0": 7.62, "ωB97M-V": 8.019, "Hartree–Fock": 8.901, "MP2": 7.588, "CCSD(T)": 7.879, "ZBL": 15.7, "Kr–C": 10.24, "Molière": 12.52}, {"distance_Å": 1.8, "r²SCAN": 1.584, "LDA": 1.16, "PBE0": 2.113, "ωB97M-V": 2.511, "Hartree–Fock": 3.339, "MP2": 1.917, "CCSD(T)": 2.239, "ZBL": 8.526, "Kr–C": 4.819, "Molière": 5.612}, {"distance_Å": 2.0, "r²SCAN": -0.86, "LDA": -1.175, "PBE0": -0.354, "ωB97M-V": 0.037, "Hartree–Fock": 0.792, "MP2": -0.623, "CCSD(T)": -0.301, "ZBL": 4.817, "Kr–C": 2.298, "Molière": 2.548}, {"distance_Å": 2.2, "r²SCAN": -1.84, "LDA": -2.078, "PBE0": -1.364, "ωB97M-V": -0.989, "Hartree–Fock": -0.321, "MP2": -1.64, "CCSD(T)": -1.348, "ZBL": 2.808, "Kr–C": 1.108, "Molière": 1.168}], "closest_approach": {"about": "The turning point of a head-on collision with that energy in the centre-of-mass frame, by interpolating each method's energies.", "values": [{"energy_eV": 1, "distance_Å": {"r²SCAN": 1.835, "LDA": 1.81, "PBE0": 1.87, "ωB97M-V": 1.901, "Hartree–Fock": 1.977, "MP2": 1.855, "CCSD(T)": 1.877, "ZBL": 2.609, "Kr–C": 2.228, "Molière": 2.24}, "formulas'_errors_in_%_of_r²SCAN's_distance": {"ZBL": 42.2, "Kr–C": 21.4, "Molière": 22.1}, "of_the_methods_but_Hartree–Fock": {"spread_in_%_of_r²SCAN's_distance": 5.0, "against_ZBL": "all stop the atoms closer together"}}, {"energy_eV": 3, "distance_Å": {"r²SCAN": 1.731, "LDA": 1.711, "PBE0": 1.755, "ωB97M-V": 1.774, "Hartree–Fock": 1.819, "MP2": 1.747, "CCSD(T)": 1.762, "ZBL": 2.175, "Kr–C": 1.928, "Molière": 1.958}, "formulas'_errors_in_%_of_r²SCAN's_distance": {"ZBL": 25.7, "Kr–C": 11.4, "Molière": 13.2}, "of_the_methods_but_Hartree–Fock": {"spread_in_%_of_r²SCAN's_distance": 3.7, "against_ZBL": "all stop the atoms closer together"}}, {"energy_eV": 10, "distance_Å": {"r²SCAN": 1.536, "LDA": 1.523, "PBE0": 1.547, "ωB97M-V": 1.555, "Hartree–Fock": 1.574, "MP2": 1.547, "CCSD(T)": 1.553, "ZBL": 1.746, "Kr–C": 1.606, "Molière": 1.656}, "formulas'_errors_in_%_of_r²SCAN's_distance": {"ZBL": 13.7, "Kr–C": 4.6, "Molière": 7.8}, "of_the_methods_but_Hartree–Fock": {"spread_in_%_of_r²SCAN's_distance": 2.1, "against_ZBL": "all stop the atoms closer together"}}, {"energy_eV": 30, "distance_Å": {"r²SCAN": 1.305, "LDA": 1.297, "PBE0": 1.308, "ωB97M-V": 1.312, "Hartree–Fock": 1.32, "MP2": 1.312, "CCSD(T)": 1.314, "ZBL": 1.403, "Kr–C": 1.323, "Molière": 1.386}, "formulas'_errors_in_%_of_r²SCAN's_distance": {"ZBL": 7.5, "Kr–C": 1.4, "Molière": 6.2}, "of_the_methods_but_Hartree–Fock": {"spread_in_%_of_r²SCAN's_distance": 1.3, "against_ZBL": "all stop the atoms closer together"}}, {"energy_eV": 100, "distance_Å": {"r²SCAN": 1.035, "LDA": 1.031, "PBE0": 1.036, "ωB97M-V": 1.038, "Hartree–Fock": 1.039, "MP2": 1.041, "CCSD(T)": 1.041, "ZBL": 1.076, "Kr–C": 1.03, "Molière": 1.102}, "formulas'_errors_in_%_of_r²SCAN's_distance": {"ZBL": 3.9, "Kr–C": -0.5, "Molière": 6.4}, "of_the_methods_but_Hartree–Fock": {"spread_in_%_of_r²SCAN's_distance": 0.9, "against_ZBL": "all stop the atoms closer together"}}, {"energy_eV": 300, "distance_Å": {"r²SCAN": 0.789, "LDA": 0.787, "PBE0": 0.789, "ωB97M-V": 0.79, "Hartree–Fock": 0.791, "MP2": 0.791, "CCSD(T)": 0.791, "ZBL": 0.817, "Kr–C": 0.787, "Molière": 0.855}, "formulas'_errors_in_%_of_r²SCAN's_distance": {"ZBL": 3.5, "Kr–C": -0.2, "Molière": 8.3}, "of_the_methods_but_Hartree–Fock": {"spread_in_%_of_r²SCAN's_distance": 0.5, "against_ZBL": "all stop the atoms closer together"}}, {"energy_eV": 1000, "distance_Å": {"r²SCAN": 0.556, "LDA": 0.556, "PBE0": 0.556, "ωB97M-V": 0.557, "Hartree–Fock": 0.557, "ZBL": 0.576, "Kr–C": 0.558, "Molière": 0.605}, "formulas'_errors_in_%_of_r²SCAN's_distance": {"ZBL": 3.4, "Kr–C": 0.2, "Molière": 8.7}, "of_the_methods_but_Hartree–Fock": {"spread_in_%_of_r²SCAN's_distance": 0.2, "against_ZBL": "all stop the atoms closer together"}}, {"energy_eV": 3000, "distance_Å": {"r²SCAN": 0.3851, "LDA": 0.3846, "PBE0": 0.385, "ωB97M-V": 0.3851, "Hartree–Fock": 0.3853, "ZBL": 0.3971, "Kr–C": 0.3862, "Molière": 0.4063}, "formulas'_errors_in_%_of_r²SCAN's_distance": {"ZBL": 3.1, "Kr–C": 0.3, "Molière": 5.5}, "of_the_methods_but_Hartree–Fock": {"spread_in_%_of_r²SCAN's_distance": 0.1, "against_ZBL": "all stop the atoms closer together"}}]}, "momentum_transfer_cross_section": {"about": "The classical scattering integral of 1 − cos θ over the impact area, at that energy in the centre-of-mass frame, by our own quadrature. A calculated curve counts only where it's positive, so the pair's attraction is left out. The nuclear stopping is the energy that the moving atom loses to one at rest, integrated over the impact area, and so is that area times half its loss in a head-on collision. It's for the elements' mean masses, and leaves out electronic stopping.", "values": [{"energy_eV": 100, "area_Å²": {"r²SCAN": 3.93, "LDA": 3.9, "PBE0": 3.94, "ωB97M-V": 3.95, "Hartree–Fock": 3.96, "MP2": 3.97, "CCSD(T)": 3.97, "ZBL": 4.27, "Kr–C": 3.9, "Molière": 4.39}, "formulas'_errors_in_%_of_r²SCAN's_area": {"ZBL": 8.7, "Kr–C": -0.8, "Molière": 11.7}, "nuclear_stopping": {"Mg on Au": {"energy_in_the_laboratory_eV": 112, "eV_Å²": {"r²SCAN": 86.4, "ZBL": 93.9}}, "Au on Mg": {"energy_in_the_laboratory_eV": 910, "eV_Å²": {"r²SCAN": 700.0, "ZBL": 761.0}}}}, {"energy_eV": 300, "area_Å²": {"r²SCAN": 2.38, "LDA": 2.37, "PBE0": 2.39, "ωB97M-V": 2.39, "Hartree–Fock": 2.39, "MP2": 2.4, "CCSD(T)": 2.4, "ZBL": 2.53, "Kr–C": 2.35, "Molière": 2.74}, "formulas'_errors_in_%_of_r²SCAN's_area": {"ZBL": 6.3, "Kr–C": -1.5, "Molière": 15.0}, "nuclear_stopping": {"Mg on Au": {"energy_in_the_laboratory_eV": 337, "eV_Å²": {"r²SCAN": 157.0, "ZBL": 167.0}}, "Au on Mg": {"energy_in_the_laboratory_eV": 2731, "eV_Å²": {"r²SCAN": 1270.0, "ZBL": 1350.0}}}}, {"energy_eV": 1000, "area_Å²": {"r²SCAN": 1.23, "LDA": 1.22, "PBE0": 1.23, "ωB97M-V": 1.23, "Hartree–Fock": 1.23, "ZBL": 1.31, "Kr–C": 1.23, "Molière": 1.46}, "formulas'_errors_in_%_of_r²SCAN's_area": {"ZBL": 6.8, "Kr–C": -0.1, "Molière": 18.6}, "nuclear_stopping": {"Mg on Au": {"energy_in_the_laboratory_eV": 1123, "eV_Å²": {"r²SCAN": 270.0, "ZBL": 288.0}}, "Au on Mg": {"energy_in_the_laboratory_eV": 9104, "eV_Å²": {"r²SCAN": 2190.0, "ZBL": 2340.0}}}}, {"energy_eV": 3000, "area_Å²": {"r²SCAN": 0.616, "LDA": 0.614, "PBE0": 0.616, "ωB97M-V": 0.616, "Hartree–Fock": 0.616, "ZBL": 0.654, "Kr–C": 0.617, "Molière": 0.708}, "formulas'_errors_in_%_of_r²SCAN's_area": {"ZBL": 6.2, "Kr–C": 0.2, "Molière": 15.0}, "nuclear_stopping": {"Mg on Au": {"energy_in_the_laboratory_eV": 3370, "eV_Å²": {"r²SCAN": 406.0, "ZBL": 431.0}}, "Au on Mg": {"energy_in_the_laboratory_eV": 27312, "eV_Å²": {"r²SCAN": 3290.0, "ZBL": 3490.0}}}}]}, "electronic_states": {"about": "In r²SCAN. The screening is the energy as a share of the bare nuclei's repulsion. The spin is the excess of electrons with one spin over those with the other, or 2S. Where S² is well over S(S + 1), the determinant mixes several spin states, and its spin needn't be the true ground state's. Other methods' spins are given where their lowest configuration's differs. A dipole is positive if the second atom's end is. The next configuration's energy is over the lowest's, and is given only where one that was run lies within 1 eV. It has to differ in its numbers of σ, π, δ or φ electrons, or of doubly filled orbitals.", "values": [{"distance_Å": 0.25, "screening": 0.164, "electrons": "34 σ, 37 π, 16 δ, 4 φ", "spin": 1, "S²": 0.76, "highest_filled_level_eV": -2.83, "dipole_D": -3.01, "spin_in_other_methods": {"Hartree–Fock": 3}, "next_configuration_eV": 0.06, "starts_tried": 15}, {"distance_Å": 0.3, "screening": 0.126, "electrons": "33 σ, 38 π, 16 δ, 4 φ", "spin": 3, "S²": 3.75, "highest_filled_level_eV": -3.18, "dipole_D": -4.25, "next_configuration_eV": 0.82, "starts_tried": 13}, {"distance_Å": 0.35, "screening": 0.0991, "electrons": "33 σ, 38 π, 16 δ, 4 φ", "spin": 3, "S²": 3.75, "highest_filled_level_eV": -3.89, "dipole_D": -2.41, "next_configuration_eV": 0.51, "starts_tried": 11}, {"distance_Å": 0.4, "screening": 0.0792, "electrons": "34 σ, 37 π, 16 δ, 4 φ", "spin": 1, "S²": 0.76, "highest_filled_level_eV": -4.81, "dipole_D": 0.81, "spin_in_other_methods": {"Hartree–Fock": 3}, "next_configuration_eV": 0.05, "starts_tried": 10}, {"distance_Å": 0.45, "screening": 0.0638, "electrons": "33 σ, 38 π, 16 δ, 4 φ", "spin": 3, "S²": 3.76, "highest_filled_level_eV": -5.34, "dipole_D": -0.69, "spin_in_other_methods": {"LDA": 1, "PBE0": 1, "ωB97M-V": 1}, "next_configuration_eV": 0.1, "starts_tried": 11}, {"distance_Å": 0.5, "screening": 0.0515, "electrons": "33 σ, 38 π, 16 δ, 4 φ", "spin": 3, "S²": 3.76, "highest_filled_level_eV": -5.96, "dipole_D": 0.38, "starts_tried": 11}, {"distance_Å": 0.6, "screening": 0.0343, "electrons": "33 σ, 38 π, 16 δ, 4 φ", "spin": 3, "S²": 3.76, "highest_filled_level_eV": -6.02, "dipole_D": 1.06, "next_configuration_eV": 0.47, "starts_tried": 12}, {"distance_Å": 0.7, "screening": 0.0237, "electrons": "33 σ, 38 π, 16 δ, 4 φ", "spin": 3, "S²": 3.75, "highest_filled_level_eV": -5.29, "dipole_D": 0.85, "spin_in_other_methods": {"ωB97M-V": 1}, "next_configuration_eV": 0.31, "starts_tried": 10}, {"distance_Å": 0.8, "screening": 0.0167, "electrons": "33 σ, 38 π, 16 δ, 4 φ", "spin": 3, "S²": 3.75, "highest_filled_level_eV": -5.02, "dipole_D": 1.88, "next_configuration_eV": 0.95, "starts_tried": 12}, {"distance_Å": 0.9, "screening": 0.0119, "electrons": "33 σ, 38 π, 16 δ, 4 φ", "spin": 3, "S²": 3.76, "highest_filled_level_eV": -4.98, "dipole_D": 2.1, "starts_tried": 13}, {"distance_Å": 1.0, "screening": 0.00855, "electrons": "34 σ, 37 π, 16 δ, 4 φ", "spin": 3, "S²": 3.75, "highest_filled_level_eV": -4.37, "dipole_D": -0.84, "next_configuration_eV": 0.21, "starts_tried": 14}, {"distance_Å": 1.1, "screening": 0.00605, "electrons": "34 σ, 37 π, 16 δ, 4 φ", "spin": 3, "S²": 3.75, "highest_filled_level_eV": -4.12, "dipole_D": -0.48, "spin_in_other_methods": {"LDA": 1, "ωB97M-V": 1, "CCSD(T)": 1}, "next_configuration_eV": 0.2, "starts_tried": 12}, {"distance_Å": 1.2, "screening": 0.00423, "electrons": "35 σ, 36 π, 16 δ, 4 φ", "spin": 1, "S²": 0.76, "highest_filled_level_eV": -3.8, "dipole_D": -0.59, "next_configuration_eV": 0.54, "starts_tried": 9}, {"distance_Å": 1.3, "screening": 0.00292, "electrons": "35 σ, 36 π, 16 δ, 4 φ", "spin": 1, "S²": 0.76, "highest_filled_level_eV": -3.78, "dipole_D": -0.9, "next_configuration_eV": 0.85, "starts_tried": 8}, {"distance_Å": 1.4, "screening": 0.00199, "electrons": "35 σ, 36 π, 16 δ, 4 φ", "spin": 1, "S²": 0.76, "highest_filled_level_eV": -3.82, "dipole_D": -0.8, "starts_tried": 6}, {"distance_Å": 1.5, "screening": 0.00132, "electrons": "35 σ, 36 π, 16 δ, 4 φ", "spin": 1, "S²": 0.76, "highest_filled_level_eV": -3.87, "dipole_D": -0.7, "starts_tried": 6}, {"distance_Å": 1.6, "screening": 0.000831, "electrons": "35 σ, 36 π, 16 δ, 4 φ", "spin": 1, "S²": 0.76, "highest_filled_level_eV": -3.94, "dipole_D": -0.66, "starts_tried": 6}, {"distance_Å": 1.8, "screening": 0.000209, "electrons": "35 σ, 36 π, 16 δ, 4 φ", "spin": 1, "S²": 0.76, "highest_filled_level_eV": -4.08, "dipole_D": -0.78, "starts_tried": 6}, {"distance_Å": 2.0, "screening": -0.000126, "electrons": "35 σ, 36 π, 16 δ, 4 φ", "spin": 1, "S²": 0.76, "highest_filled_level_eV": -4.24, "dipole_D": -1.08, "starts_tried": 6}, {"distance_Å": 2.2, "screening": -0.000296, "electrons": "35 σ, 36 π, 16 δ, 4 φ", "spin": 1, "S²": 0.76, "highest_filled_level_eV": -4.4, "dipole_D": -1.52, "starts_tried": 6}]}, "convergence_with_the_basis": [{"distance_Å": 0.4, "r²SCAN_eV": {"double_zeta": 2731.1, "triple_zeta": 2704.1, "quadruple_zeta": 2700.8}, "triple_over_quadruple_in_%": 0.1}, {"distance_Å": 0.8, "r²SCAN_eV": {"double_zeta": 288.6, "triple_zeta": 284.9, "quadruple_zeta": 284.2}, "triple_over_quadruple_in_%": 0.3}, {"distance_Å": 1.3, "r²SCAN_eV": {"double_zeta": 31.09, "triple_zeta": 30.67, "quadruple_zeta": 30.62}, "triple_over_quadruple_in_%": 0.2}, {"distance_Å": 1.8, "r²SCAN_eV": {"double_zeta": 1.69, "triple_zeta": 1.584, "quadruple_zeta": 1.576}, "triple_over_quadruple_in_%": 0.5}], "against_VASP": {"about": "How close VASP's PAW files can come. These are other runs than those above: r²SCAN without spin and with Fermi smearing of 0.3 eV, for the pair and its atoms, so that both codes treat spin and occupations alike. The values are free energies. VASP had its PBE-made files, a cubic box of 11 Å and the stated cutoff. Its error is against PySCF with all electrons, and includes those of its frozen cores, its overlapping spheres, its cutoff and its box, and that of PySCF's basis. The box's reached 3.5% in tests with Cs, at 3 eV. VASP's error is given as a percentage only where the all-electron repulsion is over 3 eV. A null is a run that didn't converge or finish, as VASP's may not where its spheres overlap far.", "values": [{"distance_Å": 0.9, "all_electrons_eV": 181.5, "VASP_eV": {"Mg and Au at 400 eV": 56.85, "Mg_pv and Au at 500 eV": 115.4, "Mg_sv_GW and Au_sv_GW at 900 eV": 196.5}, "error_in_%": {"Mg and Au at 400 eV": -68.7, "Mg_pv and Au at 500 eV": -36.4, "Mg_sv_GW and Au_sv_GW at 900 eV": 8.3}}, {"distance_Å": 1.0, "all_electrons_eV": 117.0, "VASP_eV": {"Mg and Au at 400 eV": 41.65, "Mg_pv and Au at 500 eV": 73.76, "Mg_sv_GW and Au_sv_GW at 900 eV": 124.7}, "error_in_%": {"Mg and Au at 400 eV": -64.4, "Mg_pv and Au at 500 eV": -37.0, "Mg_sv_GW and Au_sv_GW at 900 eV": 6.6}}, {"distance_Å": 1.1, "all_electrons_eV": 75.1, "VASP_eV": {"Mg and Au at 400 eV": 31.44, "Mg_pv and Au at 500 eV": 49.12, "Mg_sv_GW and Au_sv_GW at 900 eV": 79.78}, "error_in_%": {"Mg and Au at 400 eV": -58.1, "Mg_pv and Au at 500 eV": -34.6, "Mg_sv_GW and Au_sv_GW at 900 eV": 6.2}}, {"distance_Å": 1.2, "all_electrons_eV": 48.01, "VASP_eV": {"Mg and Au at 400 eV": 24.32, "Mg_pv and Au at 500 eV": 34.1, "Mg_sv_GW and Au_sv_GW at 900 eV": 50.74}, "error_in_%": {"Mg and Au at 400 eV": -49.3, "Mg_pv and Au at 500 eV": -29.0, "Mg_sv_GW and Au_sv_GW at 900 eV": 5.7}}, {"distance_Å": 1.3, "all_electrons_eV": 30.66, "VASP_eV": {"Mg and Au at 400 eV": 18.69, "Mg_pv and Au at 500 eV": 24.25, "Mg_sv_GW and Au_sv_GW at 900 eV": 31.96}, "error_in_%": {"Mg and Au at 400 eV": -39.0, "Mg_pv and Au at 500 eV": -20.9, "Mg_sv_GW and Au_sv_GW at 900 eV": 4.2}}, {"distance_Å": 1.4, "all_electrons_eV": 19.45, "VASP_eV": {"Mg and Au at 400 eV": 13.81, "Mg_pv and Au at 500 eV": 17.12, "Mg_sv_GW and Au_sv_GW at 900 eV": 19.99}, "error_in_%": {"Mg and Au at 400 eV": -29.0, "Mg_pv and Au at 500 eV": -12.0, "Mg_sv_GW and Au_sv_GW at 900 eV": 2.8}}, {"distance_Å": 1.5, "all_electrons_eV": 12.09, "VASP_eV": {"Mg and Au at 400 eV": 9.604, "Mg_pv and Au at 500 eV": 11.62, "Mg_sv_GW and Au_sv_GW at 900 eV": 12.33}, "error_in_%": {"Mg and Au at 400 eV": -20.5, "Mg_pv and Au at 500 eV": -3.9, "Mg_sv_GW and Au_sv_GW at 900 eV": 2.0}}, {"distance_Å": 1.6, "all_electrons_eV": 7.191, "VASP_eV": {"Mg and Au at 400 eV": 6.162, "Mg_pv and Au at 500 eV": 7.331, "Mg_sv_GW and Au_sv_GW at 900 eV": 7.305}, "error_in_%": {"Mg and Au at 400 eV": -14.3, "Mg_pv and Au at 500 eV": 1.9, "Mg_sv_GW and Au_sv_GW at 900 eV": 1.6}}, {"distance_Å": 1.8, "all_electrons_eV": 1.703, "VASP_eV": {"Mg and Au at 400 eV": 1.54, "Mg_pv and Au at 500 eV": 1.832, "Mg_sv_GW and Au_sv_GW at 900 eV": 1.722}}, {"distance_Å": 2.0, "all_electrons_eV": -0.737, "VASP_eV": {"Mg and Au at 400 eV": -0.77, "Mg_pv and Au at 500 eV": -0.702, "Mg_sv_GW and Au_sv_GW at 900 eV": -0.731}}, {"distance_Å": 2.2, "all_electrons_eV": -1.717, "VASP_eV": {"Mg and Au at 400 eV": -1.724, "Mg_pv and Au at 500 eV": -1.705, "Mg_sv_GW and Au_sv_GW at 900 eV": -1.709}}]}, "run_times": ["a free atom's levels in PySCF, in r²SCAN and then Hartree–Fock, to choose its frozen core, 2 runs (1 atoms): 2 to 28 s each on 16 vCPUs (AMD EPYC).", "all-electron runs of a free atom in PySCF: a search of its configurations in r²SCAN, and then LDA, PBE0, ωB97M-V, Hartree–Fock, MP2 and CCSD(T), 2 runs (1 atoms): 7 to 216 s each on 16 vCPUs (AMD EPYC, Intel Xeon).", "all-electron runs of the pair at each distance in PySCF: a search of its configurations in r²SCAN, and then LDA, PBE0, ωB97M-V, Hartree–Fock, MP2 and CCSD(T) (2 atoms): 3,971 s on 32 vCPUs (Intel Xeon).", "a search of the pair's configurations, in all-electron Hartree–Fock in PySCF (2 atoms): 680 s on 16 vCPUs (AMD EPYC).", "all-electron runs of a free atom in PySCF, from each high-spin filling of its s and d orbitals: r²SCAN, LDA, PBE0, ωB97M-V, Hartree–Fock, MP2 and CCSD(T) (1 atoms): 109 s on 16 vCPUs (AMD EPYC).", "all-electron r²SCAN single points without spin in PySCF, of the pair and its atoms (2 atoms): 143 s on 16 vCPUs (AMD EPYC)."]}